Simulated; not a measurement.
{"formula": "SrZnNi2F8", "space_group": "Cmmm", "property": "magnetic ground state among collinear orders", "method": {"name": "r²SCAN+U (U = 2.4 eV on Ni)", "program": "dft", "known_error": "On oxides and halides with a U in our tests, it told rightly whether a magnet has a net moment or is an antiferromagnet in 158 of 184, missed measured ordered moments by 0.3 μB on average, and gave an order to 10 of 11 that really have none. Its competing phases and elements may have used one too. Put on one zero, their energies agreed within 0.13 meV per atom in nine of ten, but about one magnetic run in fifty ended in another state."}, "notes": ["The moments are spins alone, and a site's is that within a sphere whose radius is about 0.4 of its atom's shortest bond.", "A label such as F2 counts that element's sites, in the structure's order.", "In our tests on five chlorides and bromides, the gap in r²SCAN with a U was up to 1.5 eV too narrow. We have tested no fluoride, whose gap may be several eV too narrow."], "caution": "Some of these results are doubtful; see the notes after them.", "structure": {"cell": {"a": 6.806, "b": 7.045, "c": 6.538}, "sites": [["Sr", "2a", 0, 0, 0], ["Zn", "2d", 0, 0, 0.5], ["Ni", "4l", 0, 0.5, 0.2647], ["F", "4i", 0, 0.332, 0], ["F", "4j", 0, 0.3057, 0.5], ["F", "8o", 0.21, 0, 0.2851]], "relaxed_in": "r²SCAN+U (U = 2.4 eV on Ni)", "starting_structure": "a calculated one from the Alexandria database"}, "values": {"magnetic_order": "antiferromagnetic", "kind_of_order_is_decided_in_this_method": true, "net_moment_μB_per_formula_unit": 0.0, "site_moments_μB": {"Ni": [1.75, -1.75], "F2": [0.06, -0.06]}, "list_of_orders": [{"order": "the ground state's order (spins opposed in none of the Ni–Ni pairs at 3.08 Å, all at 3.46 Å and half at 4.90 Å)", "energy_meV_per_magnetic_atom": -5.3}, {"order": "spins opposed in none of the Ni–Ni pairs at 3.08 Å, all at 3.46 Å and all at 4.90 Å", "energy_meV_per_magnetic_atom": -5.2}, {"order": "spins opposed in none of the Ni–Ni pairs at 3.08 Å, all at 3.46 Å and none at 4.90 Å", "energy_meV_per_magnetic_atom": -4.5}, {"order": "spins opposed in all of the Ni–Ni pairs at 3.08 Å, all at 3.46 Å and half at 4.90 Å", "energy_meV_per_magnetic_atom": -4.4}, {"order": "parallel spins", "energy_meV_per_magnetic_atom": 0}]}, "ground_state": {"method": "r²SCAN+U", "program": "dft", "energy_above_hull_meV_per_atom": 87}, "notes_on_the_results": {"notes": ["By their coarse meshes of k-points, the list's energies can be several meV off.", "Spins are parallel out to 3.08 Å, and opposed in all of the Ni–Ni pairs at 3.46 Å and in half at 4.90 Å. The spins form (111) layers 1.8 to 2.1 Å apart, two up and two down.", "This is the lowest state found from 13 collinear starts. The list's distances and energies, per Ni, are from rougher runs with fewer k-points, on the structure relaxed from parallel spins. With the full k-points, and relaxed only where that promised a gain, this state lies 5.3 meV per Ni below parallel spins. Relaxing this order promised next to no gain, so its structure is the one to which the parallel start relaxed. The list leaves out further states, from −4.2 up."]}}